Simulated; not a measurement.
{"title": "HF splitting its H–F bond, from starts over TiF and O, on bare anatase TiO₂(101) (after 1 HF)", "sort": "a cation's further halogenation", "process": "chemical etching, by neutral molecules or atoms in a vacuum, with no ions, light or solvent", "equation": "*TiF + HF(g) → *TiF–F + H (on 1 O)", "notation": "A star marks an atom that is bound to the rest of the solid, a dot a dangling bond, and (g) one molecule or atom in the gas. A cation is written with every halogen that touches it, shared ones included, and without its other anions, so that isn't its valence.", "surface": "bare anatase TiO₂(101). The surface had already been through *Ti + *O + HF(g) → *Ti–F + *O–H. Each earlier step gave the lowest such product that a search found, whatever its barrier.", "molecules": ["HF, hydrogen fluoride"], "series": [{"series": "A molecule parts over two of the surface's atoms (the etchant: HF; the proton's relay: none; the earlier steps: 1 × HF on one cation; the atoms to which its halves are drawn: a cation and O)", "what_changes": "the surface and its site", "here": "bare anatase TiO₂(101); Ti and O"}, {"series": "A molecule parts over two of the surface's atoms (the etchant: HF; the proton's relay: none; the surface: bare anatase TiO₂(101); the atoms to which its halves are drawn: Ti and O; the earlier steps' gas: HF)", "what_changes": "the number of earlier steps on that atom", "here": "1"}, {"series": "A molecule parts over two of the surface's atoms (the etchant: HX; the proton's relay: none; the surface: bare anatase TiO₂(101); the earlier steps: 1 × HX on one Ti; the atoms to which its halves are drawn: Ti and O)", "what_changes": "the halogen X", "here": "F"}], "method": {"slab": "The slab was cut from the bulk crystal, with 4 corrugated layers, of which the lowest is held. Its back is bare and relaxed. For this record DFT relaxed all but the 36 held atoms of the slab's 146 (Ti₄₈HO₉₆F), in a periodic cell of 11.33 by 10.25 Å at 90° (1.16 nm²) that is 27.5 Å high.", "dft": "Plane-wave PAW DFT, with a cutoff of 570 eV (around which the plane waves fade out), the Γ point alone, Gaussian smearing of 0.01 eV and a dipole correction. Each gas is one molecule in a box, at the same cutoff. Structures were converged on r²SCAN+rVV10's own forces, to 0.03 eV/Å unless a doubt says otherwise, by our optimiser, in which a learned potential only chooses the next point. Each energy is then a single point with a search for lower electronic states, magnetic ones included. The values in HSE06-D3(BJ), rev-vdW-DF2, RPBE and ωB97M-V are such single points on r²SCAN+rVV10's structures, and not those methods' own minima or saddles. RPBE has no dispersion term, so can put a state that dispersion binds, as it does a large adsorbed molecule, far too high.", "search": "Paths were searched with the potential PET-MAD (PET-MAD-S 1.6, learned from r²SCAN without spin), with D3(BJ) added. From 6 choices of reacting atoms it relaxed 95 poses with the bonds half made, tried to climb from 12 of them to saddles, and drove the bonds from 10 other starts, and found 15 paths, repeats included. The choices were of these sorts: over two bonded atoms; over two atoms that aren't bonded. 5 of the lowest paths were then tried in DFT. The record gives one that runs downhill from the gas if there is one, and otherwise the lowest, preferring those without side reactions. Each saddle has a negative curvature in DFT, and was followed down on both sides. A lower path, or another reaction altogether, may exist. Any barrier between the gas and the path's start wasn't searched for in DFT. Beside those counts, a second search from 28 new starts, with another learned potential, offered DFT two further paths.", "zero_point_terms": "They are harmonic, from the vibrations of 12 atoms at and around the reacting bonds, with all the others held.", "warnings": "The optimiser's points go through the program's interface for dynamics, which can warn of a trajectory's energy whenever the search jumps to an unrelated structure. A real change of electronic state at a given structure shows against its single point, and is then listed as a doubt."}, "known_errors": ["This sort of step hasn't been checked against measurements. Where 17 saddles from the same search were set against experiments, mostly for small molecules on silicon and metals, r²SCAN+rVV10's energy from the gas was off by 0.38 eV on average (70% of their mean size), and too low in 16.", "In a random 44 steps with a whole barrier, a harder search from another seed moved that by a mean 0.04 eV (3%), and lowered no highest saddle by over 0.05 eV, but in two it found only a barrier 0.3 or 0.5 eV (5 or 48%) higher. Of eight with a partial or stray path, it lowered one by 1.05 eV (75% of those barriers' mean). Of 11 with no barrier, it gave a saddle in one. ", "Energies are electronic ones, extrapolated to no smearing, with no zero-point, thermal or entropy terms and no spin–orbit coupling. They hold for this slab and coverage, and the slab's size wasn't varied for this case.", "A surface that earlier steps prepared may not be in its lowest form. "], "reacting_bonds": {"mechanism_searched": "The molecule's F goes to Ti. Its H is drawn towards O, but may end elsewhere.", "site_and_mechanism": "over two atoms that aren't bonded", "bonds_to_form": ["Ti133–F147"], "bonds_to_break": ["F147–H148"], "pairs_that_the_search_drew_together": ["O144–H148"]}, "outcome": "One saddle was found on the path.", "values": [{"quantity": "barrier", "definition": "The energy of the saddle less that of the adsorbed complex. The path itself starts 0.19 eV above the latter, and no barrier between those two was calculated.", "eV": {"r²SCAN+rVV10": 1.03, "HSE06-D3(BJ)": 1.15, "rev-vdW-DF2": 0.87, "RPBE": 0.62, "ωB97M-V": 1.2}, "agreement": "The slab's 4 methods with dispersion span 0.33 eV, or 32% of r²SCAN+rVV10's value.", "zero_point_term_to_add_eV": {"r²SCAN+rVV10": -0.03}}, {"quantity": "saddle's energy from the gas", "definition": "The energy of the saddle less that of the reactants apart. It's negative where the saddle lies below the gas's level.", "eV": {"r²SCAN+rVV10": 0.2, "HSE06-D3(BJ)": 0.44, "rev-vdW-DF2": 0.19, "RPBE": 0.4, "ωB97M-V": 0.45}, "agreement": "The slab's 4 methods with dispersion agree on the sign, and span 0.26 eV, or 130% of r²SCAN+rVV10's value. RPBE, without dispersion, has the same sign as r²SCAN+rVV10.", "zero_point_term_to_add_eV": {"r²SCAN+rVV10": 0.05}}, {"quantity": "reverse barrier", "definition": "The energy of the saddle less that of the path's end.", "eV": {"r²SCAN+rVV10": 0.08, "HSE06-D3(BJ)": 0.08, "rev-vdW-DF2": 0.02, "RPBE": 0.04, "ωB97M-V": 0.19}, "agreement": "The slab's 4 methods with dispersion span 0.17 eV.", "zero_point_term_to_add_eV": {"r²SCAN+rVV10": -0.04}}, {"quantity": "adsorption energy", "definition": "The energy of the adsorbed complex less that of the reactants apart. It's negative where the gas binds, before it reacts. Only places near the reacting sites were searched.", "eV": {"HSE06-D3(BJ)": -0.71, "rev-vdW-DF2": -0.68, "RPBE": -0.22, "ωB97M-V": -0.75}, "zero_point_term_to_add_eV": {"r²SCAN+rVV10": 0.08}}, {"quantity": "reaction energy", "definition": "The energy of the path's end less that of the reactants apart. It's negative where the step releases energy. The product is the minimum in which this path ends, and may not be the lowest.", "eV": {"r²SCAN+rVV10": 0.12, "HSE06-D3(BJ)": 0.37, "rev-vdW-DF2": 0.17, "RPBE": 0.36, "ωB97M-V": 0.26}, "agreement": "The slab's 4 methods with dispersion agree on the sign, and span 0.25 eV, or 208% of r²SCAN+rVV10's value. RPBE, without dispersion, has the same sign as r²SCAN+rVV10.", "zero_point_term_to_add_eV": {"r²SCAN+rVV10": 0.09}}, {"quantity": "reaction energy to the lowest product found", "definition": "The energy of the same bond's splitting, to the lowest product of a separate search over sites and conformers, which a learned potential proposed and DFT relaxed. No path to that product was calculated. This case's series take this value. Its route or site: over two bonded atoms. In it Ti133 is bonded to F147, F145, O127, O139, O123 and O128; O139 is bonded to H148, Ti115 and Ti133; F147 is bonded to Ti133; H148 is bonded to O139. The lowest product also has O109–Ti133 parted, which its energy includes.", "eV": {"r²SCAN+rVV10": -0.11, "HSE06-D3(BJ)": 0.1, "rev-vdW-DF2": -0.03, "RPBE": 0.2, "ωB97M-V": 0.03}, "agreement": "The slab's 4 methods with dispersion disagree on the sign, and span 0.21 eV, or 191% of r²SCAN+rVV10's value. RPBE, without dispersion, has the opposite sign to r²SCAN+rVV10."}], "rate_constants": {"about": "log₁₀ of rates in s⁻¹ over one saddle at one site, by harmonic transition-state theory. Each takes its method's energies, and r²SCAN+rVV10's quantum vibrations of the atoms that the zero-point terms cover, with those under 50 cm⁻¹ raised to that. The spread is that of the methods with dispersion. It isn't the whole error, since tunnelling, other paths, anharmonic motion and the other atoms' entropy are left out. None is given where a barrier is too low for the theory, or from a molecule that the method binds by under 3kT. They haven't been checked against measurements, and aren't rates of growth or etching.", "tables": [{"of": "From the gas over the saddle. It's for a free site and an ideal gas at 1 Torr, and holds while adsorbed molecules mostly desorb again. None is given where they would mostly fill the site.", "rates": [{"celsius": 250, "log10_per_second": {"r²SCAN+rVV10": 0.3, "HSE06-D3(BJ)": -2.1, "rev-vdW-DF2": 0.4, "RPBE": -1.6, "ωB97M-V": -2.1}, "spread_in_decades": 2.5}, {"celsius": 600, "log10_per_second": {"r²SCAN+rVV10": 1.2, "HSE06-D3(BJ)": -0.2, "rev-vdW-DF2": 1.2, "RPBE": 0.0, "ωB97M-V": -0.3}, "spread_in_decades": 1.5}]}, {"of": "From the adsorbed complex over the saddle. The molecule can desorb instead, so this doesn't rank gases by how readily they react.", "rates": [{"celsius": 25, "log10_per_second": {"r²SCAN+rVV10": -4.1, "HSE06-D3(BJ)": -6.1, "rev-vdW-DF2": -1.3, "RPBE": 2.9, "ωB97M-V": -6.9}, "spread_in_decades": 5.6}, {"celsius": 250, "log10_per_second": {"r²SCAN+rVV10": 3.3, "HSE06-D3(BJ)": 2.1, "rev-vdW-DF2": 4.9, "RPBE": 7.3, "ωB97M-V": 1.7}, "spread_in_decades": 3.2}, {"celsius": 600, "log10_per_second": {"r²SCAN+rVV10": 7.2, "HSE06-D3(BJ)": 6.5, "rev-vdW-DF2": 8.2, "RPBE": null, "ωB97M-V": 6.3}, "spread_in_decades": 1.9}]}, {"of": "Backwards from the path's end over the saddle.", "rates": [{"celsius": 25, "log10_per_second": {"r²SCAN+rVV10": 11.9, "HSE06-D3(BJ)": 11.8, "rev-vdW-DF2": null, "RPBE": null, "ωB97M-V": 10.0}}, {"celsius": 250, "log10_per_second": {"r²SCAN+rVV10": null, "HSE06-D3(BJ)": 12.1, "rev-vdW-DF2": null, "RPBE": null, "ωB97M-V": 11.1}}, {"celsius": 600, "log10_per_second": {"r²SCAN+rVV10": 12.3, "HSE06-D3(BJ)": 12.3, "rev-vdW-DF2": null, "RPBE": null, "ωB97M-V": 11.6}}]}]}, "states": {"about": "All of these are r²SCAN+rVV10's, unless a key names another method. An atom's number is its place in the cell, and a bonded neighbour is any atom within about 1.3 times the sum of the covalent radii, which at a saddle can be a mere contact. Energies count from the surface before the step, with any arriving gas far away. An imaginary wavenumber is from DFT's curvature along a direction that the optimiser's model gave, so its size is a lower limit. Stiff vibrations are the harmonic ones above 1300 cm⁻¹, of the atoms around the reacting bonds alone. A slab's gap and edges are those of the whole thin slab at its k-points, surface states and underside included, so they aren't the material's own. Where a molecule has no bound empty level, its LUMO is a state of its box. The dipole is the whole cell's, and is positive where its positive end is on top.", "in_order": [{"state": "the surface before the step", "is": "a minimum", "bonded_neighbours_Å": {"Ti133": "F145 1.79, O139 1.82, O127 1.96, O128 2.01, O109 2.09, O123 2.12", "O144": "Ti138 1.82, Ti120 1.85"}, "bader_charges_e": {"Ti133": 2.38, "O144": -1.05}, "gap_eV": {"r²SCAN+rVV10": 2.89, "HSE06-D3(BJ)": 4.02}, "band_edges_from_the_vacuum_eV": {"r²SCAN+rVV10": {"highest_filled": -7.94, "lowest_empty": -5.05}, "HSE06-D3(BJ)": {"highest_filled": -8.69, "lowest_empty": -4.66}}, "dipole_e_Å": -0.06}, {"state": "the arriving gas", "is": "a molecule of HF", "lengths_Å": {"F147–H148": 0.92}, "stiff_vibrations_per_cm": [4095], "bonded_neighbours_Å": {"F147": "H148 0.92", "H148": "F147 0.92"}, "bader_charges_e": {"F147": -0.72, "H148": 0.72}, "homo_lumo_gap_eV": {"r²SCAN+rVV10": 9.73, "HSE06-D3(BJ)": 10.74}}, {"state": "the adsorbed complex", "is": "a minimum off the path, the lowest that was found with the gas whole, which may lie at another site", "lengths_Å": {"F147–H148": 1.0, "F147–Ti134": 2.2, "H148–F145": 1.43}, "stiff_vibrations_per_cm": [2621], "bonded_neighbours_Å": {"Ti134": "O140 1.83, O110 1.84, O128 1.95, O130 1.96, O125 2.08, F147 2.20", "F145": "Ti133 1.94", "F147": "H148 1.00, Ti134 2.20", "H148": "F147 1.00"}, "bader_charges_e": {"Ti134": 2.34, "F145": -0.73, "F147": -0.77, "H148": 0.75, "sum over the atoms from the gas": -0.01}, "gap_eV": {"r²SCAN+rVV10": 2.88, "HSE06-D3(BJ)": 4.02}, "dipole_e_Å": -0.09, "other_bonds_since_the_reactants": "Ti134–F147 formed"}, {"state": "the path's start", "is": "a minimum", "energy_eV": -0.65, "lengths_Å": {"Ti133–F147": 4.16, "F147–H148": 0.97, "O144–H148": 1.55}}, {"state": "the saddle", "is": "a saddle", "energy_eV": 0.2, "lengths_Å": {"Ti133–F147": 2.41, "F147–H148": 1.36, "O144–H148": 1.05}, "angles_deg": {"H148–F147–Ti133": 107}, "imaginary_wavenumber_per_cm": 116, "stiff_vibrations_per_cm": [2264], "bonded_neighbours_Å": {"Ti133": "F145 1.75, F147 2.41, O139 1.81, O128 2.01, O127 2.01, O123 2.19", "O144": "H148 1.05, Ti138 1.92, Ti120 2.01", "F147": "Ti133 2.41", "H148": "O144 1.05"}, "bader_charges_e": {"Ti133": 2.38, "O144": -1.23, "F147": -0.76, "H148": 0.68, "sum over the atoms from the gas": -0.08}, "gap_eV": {"r²SCAN+rVV10": 2.88, "HSE06-D3(BJ)": 4.03}, "dipole_e_Å": -0.23, "other_bonds_since_the_reactants": "O109–Ti133 parted"}, {"state": "the path's end", "is": "a minimum", "energy_eV": 0.12, "lengths_Å": {"Ti133–F147": 1.92, "F147–H148": 1.64, "O144–H148": 0.99}, "stiff_vibrations_per_cm": [3336], "bonded_neighbours_Å": {"Ti133": "F145 1.78, F147 1.92, O139 1.86, O128 1.96, O123 2.20, O127 2.22", "O144": "H148 0.99, Ti138 1.95, Ti120 2.04", "F147": "Ti133 1.92", "H148": "O144 0.99"}, "bader_charges_e": {"Ti133": 2.4, "O144": -1.25, "F147": -0.72, "H148": 0.67, "sum over the atoms from the gas": -0.05}, "gap_eV": {"r²SCAN+rVV10": 2.88, "HSE06-D3(BJ)": 4.02}, "dipole_e_Å": -0.12, "other_bonds_since_the_reactants": "O109–Ti133 parted"}]}, "structures": {"about": "Positions in Å of the reacting groups and the atoms that hold them, with the vacuum along +z. The minima and saddles are r²SCAN+rVV10's. The slab is periodic in its plane, so two bonded atoms may be printed a cell apart.", "the path's start": "O109 1.87 2.02 16.52; Ti120 -0.01 -1.26 17.33; O123 1.88 -0.89 17.36; O127 -0.04 0.55 18.11; O128 3.80 0.56 18.06; Ti133 1.87 1.00 18.35; Ti138 0.00 -4.08 17.90; O139 1.88 2.73 18.88; O144 0.04 -2.46 18.79; F145 1.92 0.23 19.95; F147 1.79 -2.51 20.59; H148 1.05 -2.39 19.97", "the saddle": "O109 1.89 2.04 16.39; Ti120 0.02 -1.21 17.26; O123 1.89 -0.85 17.41; O127 -0.03 0.44 18.35; O128 3.80 0.45 18.35; Ti133 1.89 0.76 18.89; Ti138 0.03 -4.14 17.87; O139 1.88 2.56 18.81; O144 0.06 -2.48 18.82; F145 1.90 0.90 20.63; F147 1.88 -1.41 19.95; H148 0.81 -2.09 19.44", "the path's end": "O109 1.93 2.04 16.42; Ti120 0.03 -1.15 17.27; O123 1.91 -0.87 17.45; O127 -0.05 0.47 18.27; O128 3.83 0.48 18.19; Ti133 2.04 0.73 18.95; Ti138 0.01 -4.15 17.87; O139 1.68 2.55 18.86; O144 0.01 -2.45 18.84; F145 2.91 1.10 20.46; F147 1.53 -0.79 20.00; H148 0.53 -2.00 19.53"}, "run_times": ["search for the lowest product with the learned potential PET-MAD and D3(BJ), 2 runs (146 to 148 atoms): 590 to 626 s each on 16 vCPUs (AMD EPYC).", "r²SCAN+rVV10 relaxation, with the learned potential PET-MAD choosing the steps, 10 runs (144 to 148 atoms): 44 to 221 s each on 16 vCPUs (AMD EPYC, Intel Xeon).", "r²SCAN+rVV10 single point, with a search for lower electronic states, 13 runs (144 to 148 atoms): 97 to 412 s each on 16 vCPUs (AMD EPYC, Intel Xeon).", "r²SCAN+rVV10 relaxation of a molecule in the DFT code, with the learned potential PET-MAD choosing the steps (2 atoms): 11 s on 8 vCPUs (AMD EPYC).", "r²SCAN+rVV10 single point of a molecule in the DFT code, with a search for lower electronic states (2 atoms): 17 s on 8 vCPUs (AMD EPYC).", "relaxations with the learned potential PET-MAD and D3(BJ) (146 atoms): 322 s on 8 vCPUs (AMD EPYC).", "search for the step's paths with the learned potential PET-MAD and D3(BJ) (148 atoms): 3,066 s on 16 vCPUs (AMD EPYC).", "starts for a second search with the learned potential PET-MAD and D3(BJ) (148 atoms): 334 s on 8 vCPUs (Intel Xeon).", "searches for saddles and their ends with a learned potential, and not DFT (148 atoms): 89 s on one shared H100.", "single points on a second search's paths with the learned potential PET-MAD and D3(BJ) (148 atoms): 129 s on 4 vCPUs (Intel Xeon).", "r²SCAN+rVV10 search for saddles and their ends in the DFT code, with the learned potential PET-MAD choosing the steps (148 atoms): 1,011 s on 16 vCPUs (AMD EPYC).", "rev-vdW-DF2 single point, with a search for lower electronic states, 2 runs (146 to 148 atoms): 60 to 86 s each on 16 vCPUs (AMD EPYC).", "RPBE single point, with a search for lower electronic states, 2 runs (146 to 148 atoms): 55 to 59 s each on 16 vCPUs (AMD EPYC).", "HSE06-D3(BJ) single point, with a search for lower electronic states, 2 runs (146 to 148 atoms): 755 to 1,195 s each on 16 vCPUs (Intel Xeon).", "ωB97M-V single point, with a search for lower electronic states, 2 runs (146 to 148 atoms): 1,224 to 1,295 s each on 16 vCPUs (AMD EPYC).", "rev-vdW-DF2 single point of a molecule in the DFT code, with a search for lower electronic states (2 atoms): 9 s on 8 vCPUs (AMD EPYC).", "RPBE single point of a molecule in the DFT code, with a search for lower electronic states (2 atoms): 6 s on 8 vCPUs (AMD EPYC).", "HSE06-D3(BJ) single point of a molecule in the DFT code, with a search for lower electronic states (2 atoms): 12 s on 8 vCPUs (AMD EPYC).", "ωB97M-V single point of a molecule in the DFT code, with a search for lower electronic states (2 atoms): 30 s on 8 vCPUs (AMD EPYC).", "rev-vdW-DF2 single points on 3 structures in the DFT code, with a search for lower electronic states (148 atoms): 269 s on 16 vCPUs (AMD EPYC).", "RPBE single points on 3 structures in the DFT code, with a search for lower electronic states (148 atoms): 113 s on 16 vCPUs (AMD EPYC).", "HSE06-D3(BJ) single points on 3 structures in the DFT code, with a search for lower electronic states (148 atoms): 4,087 s on 16 vCPUs (Intel Xeon).", "ωB97M-V single points on 3 structures in the DFT code, with a search for lower electronic states (148 atoms): 5,441 s on 16 vCPUs (Intel Xeon 6975P-C).", "r²SCAN+rVV10 force constants by finite differences in the DFT code, 4 runs (146 to 148 atoms): 614 to 3,016 s each on 16 vCPUs (AMD EPYC, Intel Xeon).", "r²SCAN+rVV10 force constants by finite differences in the DFT code (2 atoms): 25 s on 8 vCPUs (AMD EPYC)."]}